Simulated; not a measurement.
{"formula": "MnCoRuZn", "space_group": "F-43m", "property": "relaxed structure and formation energy", "method": {"name": "r²SCAN", "program": "dft", "known_error": "On magnetic metals in our tests, it missed measured formation enthalpies by 0.08 eV per atom and volumes by 2% on average. Its competing phases and elements may have used any of our builds. Put on one zero, their energies agreed within 0.13 meV per atom in nine of ten, but about one magnetic run in fifty ended in another state."}, "notes": ["A learned potential took the relaxation's first steps, and DFT finished it. No distortion of lower symmetry was looked for, except any that an order of spins or orbitals brings, so the crystal may be unstable against one.", "The hull is built from a list of measured and predicted phases of these elements, in the same method. Most of those were relaxed by a learned potential and then loosely by DFT, which in a few left the potential's cell as it was.", "In our tests the cohesive energies of 22 transition metals missed by 0.4 eV per atom on average, and a compound carries its elements' errors in proportion.", "The states at the Fermi level are averaged over about 0.1 eV.", "Our list of phases has no other structure of this formula, so none was compared.", "r²SCAN puts the magnetic metals Cr, Fe and Co too low in energy beside many of their compounds, so one that has been made can seem unstable, most of all where that element is among its competing phases. In our tests, the formation energies of CoSb, Co₂P, Zr₂Co, HfCo₂, FeGe, FeSi and Cr₃Si lay about 0.1 to 0.2 eV per atom above measured ones, but those of Pt's alloys with Cr or Fe (CrPt₃, FePt, FePt₃ and Fe₃Pt) lay about as far below.", "r²SCAN can give a metal moments that are too large, or that the real one lacks, and can choose the wrong order."], "caution": "Some of these results are doubtful; see the notes after them.", "structure": {"cell": {"a": 5.866}, "sites": [["Mn", "4a", 0, 0, 0], ["Co", "4c", 0.25, 0.25, 0.25], ["Ru", "4d", 0.75, 0.75, 0.75], ["Zn", "4b", 0.5, 0.5, 0.5]], "relaxed_in": "r²SCAN", "before_relaxation": {"source": "a calculated one from the Open Quantum Materials Database", "space_group": "F-43m", "cell": {"a": 5.83}, "sites": [["Mn", "4a", 0, 0, 0], ["Co", "4c", 0.25, 0.25, 0.25], ["Ru", "4d", 0.75, 0.75, 0.75], ["Zn", "4b", 0.5, 0.5, 0.5]]}}, "values": {"formation_energy_eV_per_atom": -0.016, "energy_above_hull_meV_per_atom": 137, "cohesive_energy_eV_per_atom": 3.95, "band_gap_eV": 0.0, "states_at_fermi_level_per_eV_per_atom": 0.82, "unenhanced_sommerfeld_coefficient_mJ_per_K2_per_mol_of_atoms": 1.92, "density_g_per_cm3": 9.22, "volume_Å3_per_atom": 12.62, "magnetic_order": "antiferromagnetic", "kind_of_order_is_decided_in_this_method": true, "net_moment_μB_per_formula_unit": 0.0, "dimensions_of_bonding": 3, "is_polar": false, "nearest_neighbours_Å": {"Co–Zn": 2.54, "Mn–Ru": 2.54}, "neighbours": {"Mn": "4 Ru at 2.54 Å, 4 Co at 2.54 Å and 6 Zn at 2.93 Å", "Co": "4 Zn at 2.54 Å, 4 Mn at 2.54 Å and 6 Ru at 2.93 Å", "Ru": "4 Mn at 2.54 Å, 4 Zn at 2.54 Å and 6 Co at 2.93 Å", "Zn": "4 Co at 2.54 Å, 4 Ru at 2.54 Å and 6 Mn at 2.93 Å"}, "lowest_mixture_of_other_formulas": [{"formula": "RuZn3", "space_group": "I4/mmm", "share_of_atoms": 0.333, "formation_energy_eV_per_atom": -0.175, "structure_is_from": "the Materials Project"}, {"formula": "MnCo2", "space_group": "Cmmm", "share_of_atoms": 0.25, "formation_energy_eV_per_atom": -0.151, "structure_is_from": "our own calculations"}, {"formula": "Mn2Co", "space_group": "I4/mmm", "share_of_atoms": 0.25, "formation_energy_eV_per_atom": -0.227, "structure_is_from": "our own calculations"}, {"formula": "Ru", "share_of_atoms": 0.167}], "energy_above_that_mixture_meV_per_atom": 137}, "notes_on_the_results": {"notes": ["The formation energy is relative to antiferromagnetic δ-Mn (lower in r²SCAN than its usual form), ferromagnetic fcc Co (lower in r²SCAN than its usual form), hcp Ru and hcp Zn.", "In its magnetic order, a distortion strains the crystal by up to 0.9% and shifts atoms by up to 0.03 Å, which is averaged out in the structure that is given."]}, "run_times": {"relaxation_and_ground_state": ["The learned potential PET-OMat, first guess at the structure, which DFT may not use (4 atoms): 7 s on 4 vCPUs (Intel Xeon).", "r²SCAN single point, 2 runs (4 atoms, spin-polarised): 12 s (6×6×6 k-mesh) and 17 s (1,024 k-points, light settings) on 4 vCPUs (Intel Xeon).", "r²SCAN relaxation, 2 runs (4 atoms, 9×9×9 k-mesh, spin-polarised): 13 s (5 steps) and 22 s (8 steps) on 4 vCPUs.", "r²SCAN relaxation, 3 runs (spin-polarised): from 15 s (8 atoms, 500 k-points, 7 steps) to 34 s (4 atoms, 16×16×16 k-mesh, 6 steps) on 16 vCPUs, summing to 72 s.", "r²SCAN single point, 12 runs: from 5 s (4 atoms, 1,024 k-points, light settings) to 1.7 min (16 atoms, 256 k-points, spin-polarised, light settings) on 4 vCPUs, summing to 5.7 min.", "r²SCAN single point with band energies (8 atoms, 864 k-points, bands at 213 k-points, spin-polarised): 21 s on 16 vCPUs (AMD EPYC).", "Together these used 52 vCPU-minutes."]}}